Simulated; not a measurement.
{"formula": "Zr2Ni9Cu", "space_group": "P4/mmm", "property": "relaxed structure and formation energy", "method": {"name": "r²SCAN", "program": "dft", "known_error": "On magnetic metals in our tests, it missed measured formation enthalpies by 0.08 eV per atom and volumes by 2% on average. Its competing phases and elements may have used any of our builds. Put on one zero, their energies agreed within 0.13 meV per atom in nine of ten, but about one magnetic run in fifty ended in another state."}, "notes": ["A learned potential took the relaxation's first steps, and DFT finished it. No distortion of lower symmetry was looked for, except any that an order of spins or orbitals brings, so the crystal may be unstable against one.", "The hull is built from a list of measured and predicted phases of these elements, in the same method. Most of those were relaxed by a learned potential and then loosely by DFT, which in a few left the potential's cell as it was.", "In our tests the cohesive energies of 22 transition metals missed by 0.4 eV per atom on average, and a compound carries its elements' errors in proportion.", "The states at the Fermi level are averaged over about 0.1 eV.", "A label such as Ni1 counts that element's sites, in the structure's order.", "The formation energy is relative to ω-Zr (lower in r²SCAN than its usual form), ferromagnetic fcc Ni and fcc Cu.", "Our list of phases has no other structure of this formula, so none was compared.", "r²SCAN can give a metal moments that are too large, or that the real one lacks, and can choose the wrong order."], "values": {"formation_energy_eV_per_atom": -0.238, "energy_above_hull_meV_per_atom": 83, "cohesive_energy_eV_per_atom": 5.0, "band_gap_eV": 0.0, "states_at_fermi_level_per_eV_per_atom": 0.53, "unenhanced_sommerfeld_coefficient_mJ_per_K2_per_mol_of_atoms": 1.24, "density_g_per_cm3": 8.83, "volume_Å3_per_atom": 12.13, "magnetic_order": "ferromagnetic", "kind_of_order_is_decided_in_this_method": true, "net_moment_μB_per_formula_unit": 1.74, "dimensions_of_bonding": 3, "is_polar": false, "nearest_neighbours_Å": {"Ni–Cu": 2.46, "Ni–Ni": 2.46, "Zr–Ni": 2.6}, "neighbours": {"Zr": "12 Ni (8 at 2.60 and 4 at 2.64 Å) [cuboctahedron]", "Ni1": "8 Ni at 2.46 Å and 4 Cu at 2.60 Å [cuboctahedron]", "Ni2": "8 Ni (4 at 2.60 and 4 at 2.61 Å) and 4 Zr at 2.64 Å [cuboctahedron]", "Ni3": "4 Zr at 2.60 Å and 8 Ni (4 at 2.61 and 4 at 2.64 Å) [cuboctahedron]", "Ni4": "8 Ni (2 at 2.46, 4 at 2.60 and 2 at 2.64 Å), 2 Cu at 2.46 Å and 2 Zr at 2.60 Å [cuboctahedron]", "Cu": "12 Ni (8 at 2.46 and 4 at 2.60 Å) [cuboctahedron]"}, "shortest_distances_of_other_pairs_Å": {"Zr–Cu": 3.48, "Zr–Zr": 3.68, "Cu–Cu": 3.68}, "lowest_mixture_of_other_formulas": [{"formula": "ZrNi5", "space_group": "F-43m", "share_of_atoms": 0.5, "formation_energy_eV_per_atom": -0.302, "structure_is_from": "the Materials Project"}, {"formula": "ZrNi4Cu", "space_group": "F-43m", "share_of_atoms": 0.5, "formation_energy_eV_per_atom": -0.34, "structure_is_from": "OQMD"}], "energy_above_that_mixture_meV_per_atom": 83}, "structure": {"cell": {"a": 3.681, "c": 10.744}, "sites": [["Zr", "2g", 0, 0, 0.3235], ["Ni", "1c", 0.5, 0.5, 0], ["Ni", "2e", 0, 0.5, 0.5], ["Ni", "2h", 0.5, 0.5, 0.3283], ["Ni", "4i", 0, 0.5, 0.1522], ["Cu", "1a", 0, 0, 0]], "relaxed_in": "r²SCAN", "before_relaxation": {"source": "a calculated one from the Alexandria database", "space_group": "P4/mmm", "cell": {"a": 3.72, "c": 10.885}, "sites": [["Zr", "2g", 0, 0, 0.3237], ["Ni", "1c", 0.5, 0.5, 0], ["Ni", "2e", 0, 0.5, 0.5], ["Ni", "2h", 0.5, 0.5, 0.3287], ["Ni", "4i", 0, 0.5, 0.1532], ["Cu", "1a", 0, 0, 0]]}}, "run_times": {"relaxation_and_ground_state": ["The learned potential PET-OMat, first guess at the structure, which DFT may not use (12 atoms): 8 s on 4 vCPUs (Intel Xeon).", "r²SCAN single point, 8 runs (12 atoms): from 8 s (72 k-points, spin-polarised) to 53 s (324 k-points, spin-polarised, light settings) on 4 vCPUs, summing to 4.2 min.", "r²SCAN single point, 11 runs (spin-polarised): from 10 s (24 atoms, 162 k-points, light settings) to 3.0 min (24 atoms, 192 k-points, light settings) on 16 vCPUs, summing to 8.2 min.", "r²SCAN relaxation, 2 runs (12 atoms, spin-polarised): 20 s (256 k-points, 5 steps) and 26 s (588 k-points, 4 steps) on 16 vCPUs (Intel Xeon).", "r²SCAN single point, 3 runs (24 atoms, spin-polarised, light settings): from 97 s (192 k-points) to 2.6 min (200 k-points) on 16 vCPUs (Intel Xeon), summing to 6.2 min.", "r²SCAN single point with band energies (12 atoms, 784 k-points, bands at 156 k-points, spin-polarised): 31 s on 16 vCPUs (Intel Xeon).", "Together these used 4.5 vCPU-hours."]}}